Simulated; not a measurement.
{"formula": "Tl2Ag2PuSe4", "space_group": "C2/m", "property": "refractive index and optical absorption", "method": {"name": "r²SCAN+rVV10 by independent particles, moved to HSE06's gap, without excitons, local fields, phonons or spin–orbit coupling", "program": "dft", "known_error": "We have no test on magnets, and in our tests on 54 other crystals with direct gaps over 1.2 eV, it missed the refractive index measured below the gap by 3% on average."}, "notes": ["In a magnet one shift for all transitions is crude, and those within an ion's own shell, which colour many such crystals, are missing. With Tl and Pu, spin–orbit coupling could lower the edge by anything from almost nothing to about 1.2 eV, and no value from this spectrum is corrected for that. If p, d or f levels of Tl and Pu form a band edge, spin–orbit coupling mixes them, which can brighten a weak or forbidden transition, though not one that parity forbids. r²SCAN+rVV10 misplaces the f levels of Pu, so the transitions from or to them are unreliable.", "Spin–orbit coupling, which is left out, splits a partly filled f shell, and may change the gap and this spectrum markedly.", "The onsets share the error of HSE06's gap. We have no test on such magnets, and in our tests on four magnetic dioxides of actinides HSE06 missed the measured gap by 0.3 eV on average.", "The remaining notes are on the crystal's structure and ground state.", "A partly filled 5f shell has several states in r²SCAN, and a calculation can end in one that is up to 0.1 eV per atom above the lowest, with another gap and another ranking of the magnetic orders.", "r²SCAN puts the filled 5f levels of plutonium too high and the empty ones too low, so the real gap may be much wider than r²SCAN's.", "The ground state's band edges weren't searched for again with spin–orbit coupling, so its gap with that may be too wide. The ground state's two gaps alone don't show whether spin–orbit coupling has inverted the bands.", "With spin–orbit coupling a gap in r²SCAN+rVV10 is usually too narrow, unless the bands are inverted, so it needn't be nearer the real one than the gap without.", "r²SCAN+rVV10 can choose the wrong magnetic order, or give one to a crystal that really has none."], "caution": "Some of these results are doubtful; see the notes after them.", "structure": {"cell": {"a": 15.292, "b": 4.209, "c": 7.825, "beta": 111.23}, "sites": [["Tl", "4i", 0.1348, 0, 0.5733], ["Ag", "4i", 0.3182, 0, 0.0184], ["Pu", "2a", 0, 0, 0], ["Se", "4i", 0.1966, 0, 0.2061], ["Se", "4i", 0.4928, 0, 0.243]], "relaxed_in": "r²SCAN+rVV10", "starting_structure": "a calculated one from the Alexandria database"}, "values": {"refractive_index_at_long_wavelengths": 3.29, "electronic_permittivity": 10.9, "refractive_index_at_589_nm": 2.91, "refractive_index_at_589_nm_by_polarisation": {"at 32° from a": 2.8, "at 32° from b": 2.92, "nearly perpendicular to the ab plane": 3.0}, "birefringence_at_long_wavelengths": 0.346, "birefringence_at_589_nm": 0.198, "abbe_number": null, "onset_of_direct_absorption_at_1_per_μm_eV": 1.06, "onset_above_band_gap_eV": 0.17, "onset_of_direct_absorption_at_10_per_μm_eV": 1.28, "direct_absorption_at_589_nm_per_μm": 12, "efficiency_of_an_ideal_solar_cell_0.5_μm_thick_by_direct_absorption_percent": 25.0}, "ground_state": {"method": "r²SCAN+rVV10", "program": "dft", "energy_above_hull_meV_per_atom": 0, "magnetic_order": "antiferromagnetic"}, "notes_on_the_results": {"notes": ["Every transition is moved up by 0.46 eV, which makes the least direct gap 1.03 eV, as in HSE06. The band gap in HSE06 is 0.88 eV, and without phonons nothing is absorbed between the two.", "The transition across r²SCAN+rVV10's least direct gap is forbidden or nearly so: its Kane energy 2|p|²/m is under 0.01 eV. The first transition at that point whose mean Kane energy is 1 eV or more lies 1.97 eV higher.", "The polarisations' onsets lie close together: their spread, from where one reaches 1 per μm to where all do, is 0.05 eV.", "Up to 8 eV, the mean ε₂, smoothed by 0.1 eV, has peaks of 7.0 at 1.7 eV and 12 at 3.8 eV.", "Light of 589 nm lies above the direct gap, so the index there is the real part of a complex one, which we haven't tested and which can change fast with the wavelength. The mean index rises by 0.4256 from 656 to 486 nm, for an Abbe number of 4.5, which doesn't count, since the crystal absorbs at or near those wavelengths.", "Sunlight (AM1.5G) offers 52.1 mA/cm² above the band gap of 0.88 eV, of which a film 500 nm thick on a mirror, with no reflection at its front, absorbs 45.6 by direct transitions. With only the radiative loss of a perfect absorber with that gap, a film's efficiency would be 25.0%.", "The remaining notes are on the crystal's structure and ground state.", "The ground state's moments on plutonium are the spins alone, without the orbital moments that spin–orbit coupling brings. The real moments on plutonium, and their order, may be quite different, or they may vanish.", "Against the structure on which the magnetic orders were first compared, the lowest one's relaxation strains the crystal by up to 1.9% and shifts atoms by up to 0.05 Å."]}, "run_times": {"this_property": ["HSE06 single point with band energies, 2 runs (18 atoms, 3×3×3 k-mesh, bands at 9 k-points, spin-polarised): 20 to 32 min each on 32 vCPUs (Intel Xeon).", "PBEsol+U single point, 2 runs (18 atoms, 8 k-points, spin-polarised): 57 s to 2.1 min each on 4 vCPUs (Intel Xeon).", "PBEsol+U search for the lowest filling of the orbitals (18 atoms, 8 k-points, spin-polarised, light settings): 7.6 min on 4 vCPUs (Intel Xeon).", "r²SCAN+rVV10 single point with independent-particle optics, with its SCF unconverged (18 atoms, 96 k-points, 109 empty bands, spin-polarised): 4.2 min on 16 vCPUs (AMD EPYC).", "r²SCAN+rVV10 single point with independent-particle optics, 2 runs (18 atoms, 96 k-points, spin-polarised): 2.3 min (1 k-point for the optics, 52 empty bands) and 63 min (109 empty bands, k·p interpolation between the k-points) on 16 vCPUs (AMD EPYC).", "Together these used 47 vCPU-hours."]}}